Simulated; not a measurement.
{"formula": "NiGa2", "space_group": "Fm-3m", "property": "plasma frequency and Fermi velocity", "method": {"name": "r²SCAN", "program": "The DFT code and BoltzTraP2 26.3.1", "known_error": "In our tests on 28 metals, its plasma frequencies missed the measured ones by 13% in the median and were mostly too high, most of all in the magnets Fe and FeSn, at 1.7 and 2.6 times the measured."}, "notes": ["BoltzTraP2 interpolated the bands from 165 irreducible k-points. The sums over the Fermi surface are at 300 K, without spin–orbit coupling. The plasma frequency is Drude's, unscreened. All electrons are taken to have one mean free path λ, which isn't calculated. Correlations that make electrons heavier are left out."], "caution": "The crystal's structure or ground state is in some doubt; see the notes after the results.", "values": {"plasma_frequency_eV": 8.56, "rms_fermi_velocity_1e5_m_per_s": 10.4, "resistivity_times_mean_free_path_1e-16_ohm_m2": 7.04}, "structure": {"cell": {"a": 5.626}, "sites": [["Ni", "4a", 0, 0, 0], ["Ga", "8c", 0.25, 0.25, 0.25]], "relaxed_in": "r²SCAN", "starting_structure": "a calculated one from the Alexandria database"}, "ground_state": {"method": "r²SCAN", "program": "dft", "energy_above_hull_meV_per_atom": 47, "magnetic_order": "none"}, "notes_on_the_results": {"notes": ["On their own k-mesh, these sums have 0.39 states per eV and atom at the Fermi level.", "The remaining notes are on the crystal's structure and ground state.", "Another structure of this formula, one from Alexandria in space group I4/mmm, lies 17 meV per atom below the crystal."]}, "run_times": {"this_property": ["r²SCAN single point with band energies, 3 runs (3 atoms, 1,024 k-points): from 5 s (bands at 72 k-points) to 7 s (bands at 320 k-points) on 4 vCPUs (AMD EPYC), summing to 18 s.", "BoltzTraP2, band interpolation and Boltzmann transport, 2 runs (3 atoms, 3 bands): 8 s (72 irreducible k-points) and 8 s (165 irreducible k-points) on 4 vCPUs (Intel Xeon).", "Together these used 2.3 vCPU-minutes."]}}